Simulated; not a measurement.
{"formula": "NbNiGa", "space_group": "F-43m", "property": "electronic permittivity and Born charges", "method": {"name": "HSE06 perturbation theory, with the ions held, on the structure from r²SCAN", "program": "dft", "known_error": "In our tests of HSE06 on 19 crystals without moments, the electronic permittivity was typically 2% from the measured one, and at worst 35% too low."}, "notes": ["The structure's stability wasn't tested in HSE06.", "The remaining notes are on the crystal's structure and ground state.", "In an intermetallic compound, boride, carbide or silicide of a transition metal, the gap in r²SCAN can be too wide as well as too narrow."], "caution": "Some of these results are doubtful; see the notes after them.", "values": {"electronic_permittivity": null, "refractive_index": null, "principal_refractive_indices": null, "birefringence": null, "reflectance_below_the_gap": null, "electronic_polarisability_Å3_per_formula_unit": null, "electronic_permittivity_tensor": null, "born_charges_e": null}, "structure": {"cell": {"a": 5.71}, "sites": [["Nb", "4a", 0, 0, 0], ["Ni", "4c", 0.25, 0.25, 0.25], ["Ga", "4b", 0.5, 0.5, 0.5]], "relaxed_in": "r²SCAN", "starting_structure": "a calculated one from the Alexandria database"}, "ground_state": {"method": "r²SCAN", "program": "dft", "energy_above_hull_meV_per_atom": 0, "magnetic_order": "none"}, "notes_on_the_results": {"notes": ["The numbers that follow are only as calculated, and are too unsure to count as results. In HSE06 the least direct gap is under our limit of 0.3 eV, below which the response to a field may not be converged.", "Electronic permittivity ε∞, with the ions held: 32.35. Well below the gap and above the vibrations, the mean gives a refractive index of 5.688.", "Born charges in e, as means over directions: Nb +4.07, Ni −4.55, Ga +0.48.", "Where the gap without exact exchange is narrow or closed, as it is here, HSE06's electronic permittivity can be far off."]}, "run_times": {"this_property": ["HSE06 single point (3 atoms, 6×6×6 k-mesh): 7 s on 16 vCPUs (AMD EPYC).", "HSE06 DFPT permittivity and Born charges with their ground state (3 atoms, 6×6×6 k-mesh, 8×8×8 non-uniform k-mesh for the field's response in a reduced basis, 3×3×3 k-mesh for the exact exchange in that response): 82 s on 16 vCPUs (AMD EPYC).", "Together these used 24 vCPU-minutes."]}}